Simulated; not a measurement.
{"formula": "LiTl2AgSe4", "space_group": "I-4", "property": "electric field gradients and quadrupole couplings", "method": {"name": "r²SCAN+rVV10", "program": "dft", "known_error": "In our tests on 74 crystals, 83 quadrupole couplings of various elements lay typically 10% from the measured ones, and within 25% four times in five, though small ones can be far off."}, "notes": ["The gradients are for atoms at rest. Vzz is the tensor's principal value of largest size. A coupling is the size of eQVzz/h, for the isotope's tabulated quadrupole moment Q (Stone, IAEA, INDC(NDS)-0833, 2021). A site's number counts its element's sites in the structure's order.", "Spin–orbit coupling is left out, which can move the gradients at and beside Tl. In our tests it moved some heavy elements' by next to nothing, and Bi's in Bi₂Se₃ by over half.", "We haven't compared a gradient at Tl1 and Tl2 with measurement, so the known error doesn't cover it.", "The remaining notes are on the crystal's structure and ground state.", "r²SCAN+rVV10 puts Cu's and Ag's filled d levels too high, so such a compound's gap is typically 0.6 to 1.1 eV too narrow, and can close."], "structure": {"cell": {"a": 6.063, "c": 12.073}, "sites": [["Li", "2a", 0, 0, 0], ["Tl", "2b", 0, 0, 0.5], ["Tl", "2c", 0, 0.5, 0.25], ["Ag", "2d", 0, 0.5, 0.75], ["Se", "8g", 0.2364, 0.2431, 0.8782]], "relaxed_in": "r²SCAN+rVV10", "starting_structure": "a calculated one, made by putting other elements into a structure from the Materials Project or the Crystallography Open Database and relaxing it with the learned potential PET-OMat"}, "values": {"sites": {"Li": {"Vzz_1e21_V_per_m2": 0.019, "asymmetry": 0.0, "Vzz_axis": "along c", "isotope": "7Li", "quadrupole_coupling_size_MHz": 0.019, "highest_NQR_line_MHz": 0.009}, "Tl1": {"Vzz_1e21_V_per_m2": 2.71, "asymmetry": 0.0}, "Tl2": {"Vzz_1e21_V_per_m2": -2.46, "asymmetry": 0.0}, "Ag": {"Vzz_1e21_V_per_m2": 0.5, "asymmetry": 0.0}, "Se": {"Vzz_1e21_V_per_m2": -24.6, "asymmetry": 0.6}}}, "ground_state": {"method": "r²SCAN+rVV10", "program": "dft", "energy_above_hull_meV_per_atom": 18, "magnetic_order": "none"}, "run_times": {"this_property": ["r²SCAN+rVV10 single point with electric field gradients (8 atoms, 200 k-points): 35 s on 4 vCPUs (Intel Xeon)."]}}